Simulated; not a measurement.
{"formula": "Ti4AlC2P", "space_group": "P-6m2", "property": "optical response and colour of a metal", "method": {"name": "r²SCAN", "program": "dft", "known_error": "In our tests on 21 metals, its reflectance near 633 nm missed the measured one by 4 percentage points in the median, but by 19 to 28 in copper, TiN and AuAl₂, and in an earlier test by 38 in VN."}, "notes": ["The spectrum is that of independent particles, without local fields or spin–orbit coupling. The free electrons' damping isn't calculated, but taken as 0.1 eV. The transitions between bands are smeared by 0.1 eV, and their lifetimes, which would smooth peaks and dips, are left out.", "A reflectance is a flat surface's at normal incidence, and the colour is that of its mirror reflection in daylight. They and ε are means over polarisations. The film is free-standing and has that mean ε, and the sunlight is AM1.5G. The sphere is far smaller than the wavelength, and a value for a range is a mean over photon energy.", "The lowest plasmon is taken as the first energy at which ε₁ rises through zero with an ε₂ under 2, or under 5 if that zero is sharp. The strongest peak of energy loss can lie far higher. Over 8 eV ε₁ often grazes zero, so the plasmon can be many eV wide, and another zero could have counted. Its energy hasn't been tested against measurement."], "values": {"unscreened_plasma_energy_of_free_electrons_eV": 3.9, "least_unscreened_plasma_energy_over_polarisations_eV": 2.6, "polarisation_of_plasmon_and_onset": "across c", "lowest_plasmon_eV": 17.13, "interband_onset_eV": null, "reflectance_percent": {"450 nm": 47, "550 nm": 46, "633 nm": 47, "650 nm": 48}, "permittivity_at_633_nm": {"ε1": 4.7, "ε2": 18}, "interband_ε2": {"0.5 eV": 31, "0.75 eV": 20, "1 eV": 17, "1.25 eV": 20, "1.5 eV": 21, "2 eV": 17, "3 eV": 16, "5 eV": 13}, "colour_CIELAB": {"L*": 74, "a*": 2, "b*": -1, "C*": 2}, "sunlight_absorbed_by_an_opaque_piece_percent": 49, "daylight_through_a_10_nm_film_percent": 27, "width_of_hyperbolic_range_eV": 0.0, "absorption_of_a_small_sphere_in_water_um2_per_um3": {"400 to 700 nm": 13, "700 to 1350 nm": 5.9}, "mean_interband_ε2_from_800_to_2500_nm": 21}, "structure": {"cell": {"a": 3.117, "c": 12.607}, "sites": [["Ti", "2g", 0, 0, 0.3621], ["Ti", "2h", "1/3", "2/3", 0.1792], ["Al", "1a", 0, 0, 0], ["C", "2i", "2/3", "1/3", 0.2682], ["P", "1d", "1/3", "2/3", 0.5]], "relaxed_in": "r²SCAN", "starting_structure": "a calculated one from the Open Quantum Materials Database"}, "ground_state": {"method": "r²SCAN", "program": "dft", "energy_above_hull_meV_per_atom": 62, "magnetic_order": "none"}, "notes_on_the_results": {"notes": ["The free electrons' plasma energy is 3.90 eV (4.4 across c and 2.6 along c). The plasmon is given for light polarised across c, where the crystal conducts best. That polarisation's ε₁ first rises through zero at 1.12 eV, but with an ε₂ of 18 that is too damped to count as a plasmon. The lowest zero that is sharp, or has little loss, is the plasmon at 17.13 eV.", "For light polarised across c, the ε₂ of the transitions between bands is already over 1 at 0.3 eV, the lowest energy that is looked at, so no onset is given. A clear window, in which it stays under 1 just above the plasmon, is looked for only where the plasmon lies under 5 eV.", "At 633 nm, depending on the polarisation, it reflects 44% across c and 54% along c, a contrast of 9 points by the unrounded values.", "The absorption of a small sphere of it in water has no strong, clear peak between 0.5 and 5 eV, but rises to 41 μm² per μm³ by 5 eV. The sphere's plasmon needs ε₁ near −3.5 and a small ε₂.", "From 0.52 eV to 1.11 eV, ε₁ is negative for one polarisation and positive for another, and that is the widest of several such stretches. But to count as hyperbolic it has to be larger in size than ε₂ in both, and no such range is 0.05 eV wide. Within that stretch it comes nearest at 0.74 eV, where ε is −24 + 29i across c and 13 + 16i along c."]}, "run_times": {"this_property": ["r²SCAN single point with independent-particle optics (8 atoms, 784 k-points, 87 bands, k·p interpolation between the k-points): 62 s on 4 vCPUs (AMD EPYC)."]}}